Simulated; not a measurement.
{"formula": "TiFe4Au", "space_group": "F-43m", "property": "magnetic ground state among collinear orders", "method": {"name": "r²SCAN", "program": "dft", "known_error": "On metals of V to Ni other than oxides and halides in our tests, it told rightly whether a magnet has a net moment or is an antiferromagnet in 82 of 96, made strong magnets' net moments 14% too large on average, and gave moments to 13 of 22 that have no magnetic order. Its competing phases and elements may have used any of our builds. Put on one zero, their energies agreed within 0.13 meV per atom in nine of ten, but about one magnetic run in fifty ended in another state."}, "notes": ["The moments are spins alone, and a site's is that within a sphere whose radius is about 0.4 of its atom's shortest bond.", "The values with spin–orbit coupling rest on a further run, with no atom moved and the spins started along c. All the others leave it out.", "Moments that are too large can reverse the polarisation's sign, as they do in iron.", "r²SCAN puts the magnetic metals Cr, Fe and Co too low in energy beside many of their compounds, so one that has been made can seem unstable, most of all where that element is among its competing phases.", "In our tests r²SCAN made most magnetic metals' net moments too large, a few by over half. A weak moment can be several times too large, and even a large one may not be real."], "caution": "Some of these results are doubtful; see the notes after them.", "values": {"magnetic_order": "ferrimagnetic", "kind_of_order_is_decided_in_this_method": true, "net_moment_μB_per_formula_unit": 8.83, "magnetisation_T": 1.28, "site_moments_μB": {"Ti": -1.2, "Fe": 2.68, "Au": 0.07}, "spin_polarisation_at_fermi_level_percent": -44, "with_spin_orbit": {"sizes_of_spin_moments_μB": {"Ti": 1.16, "Fe": 2.71}, "net_spin_moment_μB_per_formula_unit": 9.08}, "without_it_on_the_same_k_points": {"sizes_of_spin_moments_μB": {"Ti": 1.17, "Fe": 2.71}, "net_spin_moment_μB_per_formula_unit": 9.07}, "list_of_orders": [{"order": "the ground state's order (spins opposed in none of the Fe–Fe pairs at 2.40 Å, none at 2.45 Å and all of the Fe–Ti pairs at 2.84 Å)", "energy_meV_per_magnetic_atom": 0}, {"order": "spins opposed in none of the Fe–Fe pairs at 2.40 Å, half at 2.45 Å and 3/4 of the Fe–Ti pairs at 2.84 Å (0.5 μB on Ti)", "energy_meV_per_magnetic_atom": 114}, {"order": "spins opposed in none of the Fe–Fe pairs at 2.40 Å and 2/3 at 2.45 Å (no moment on Ti)", "energy_meV_per_magnetic_atom": 157}]}, "structure": {"cell": {"a": 6.859}, "sites": [["Ti", "4a", 0, 0, 0], ["Fe", "16e", 0.6263, 0.6263, 0.6263], ["Au", "4c", 0.25, 0.25, 0.25]], "relaxed_in": "r²SCAN", "starting_structure": "a calculated one from the Alexandria database"}, "ground_state": {"method": "r²SCAN", "program": "dft", "energy_above_hull_meV_per_atom": 69}, "notes_on_the_results": {"notes": ["By their coarse meshes of k-points, the list's energies can be several meV off.", "The polarisation is averaged over about 0.1 eV, and is negative since it favours the minority spin.", "Spins are parallel out to 2.45 Å, and opposed in all of the Fe–Ti pairs at 2.84 Å.", "This is the lowest state found from 12 collinear starts. The list's distances and energies, per Ti or Fe atom, are from rougher runs with fewer k-points, on the structure relaxed from parallel spins. Some spins of a parallel start turned over by themselves, so there is no relaxed parallel state to compare with. The list leaves out further states, from +183 up."]}}